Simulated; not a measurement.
{"formula": "BaSr5O6", "space_group": "C2/m", "property": "Seebeck coefficient against doping and temperature", "of": {"carriers": "holes"}, "method": {"name": "Boltzmann equation at a constant relaxation time, on HSE06's bands with spin–orbit coupling, as our own script fitted them to its levels and r²SCAN's", "program": "The DFT code and BoltzTraP2 26.3.1"}, "notes": ["BoltzTraP2 interpolated the bands from 578 k-points that symmetry leaves distinct, and misses further points near the edges by about 1 meV.", "Each mass is that of one parabolic band with as many holes and the same conductivity or Seebeck coefficient.", "While one sign of carrier conducts, the coefficient depends on how the relaxation time changes with energy, and not on its length. The second set of values has scattering in proportion to the density of states, which in doped crystals missed measurements by more, nearly always falling short, and sometimes had the wrong sign.", "Doping only moves the Fermi level in the static crystal's bands, which is crude at 10²¹ per cm³. Phonon drag and polarons are left out, and whether the crystal can be so doped or so heated isn't calculated.", "The remaining notes are on the crystal's structure and ground state.", "The gap in r²SCAN is typically 20 to 30% too narrow, by our tests."], "caution": "Some of these results are doubtful; see the notes after them.", "values": {"net_doping_per_cm3": [1e+18, 1e+19, 1e+20, 1e+21], "seebeck_coefficient_microvolt_per_K": {"300 K": [704, 506, 310, 132], "600 K": [784, 586, 388, 194], "900 K": [832, 634, 436, 240]}, "seebeck_coefficient_with_scattering_by_density_of_states_microvolt_per_K": {"300 K": [638, 441, 247, 76], "600 K": [727, 529, 331, 140], "900 K": [779, 581, 383, 187]}, "seebeck_coefficient_by_axis_microvolt_per_K": {"best conducting": {"300 K": [702, 504, 307, 126], "600 K": [774, 575, 377, 182], "900 K": [819, 621, 422, 226]}, "second": {"300 K": [718, 520, 327, 169], "600 K": [837, 638, 441, 250], "900 K": [880, 682, 484, 287]}, "third": {"300 K": [747, 549, 359, 196], "600 K": [855, 657, 459, 263], "900 K": [895, 697, 499, 301]}}, "conductivity_over_relaxation_time_1e18_per_ohm_m_s": {"300 K": [0.019, 0.19, 1.9, 17], "600 K": [0.013, 0.13, 1.3, 12], "900 K": [0.0094, 0.094, 0.93, 8.7]}, "conductivity_over_relaxation_time_by_axis_1e18_per_ohm_m_s": {"best conducting": {"300 K": [0.052, 0.52, 5.2, 46], "600 K": [0.034, 0.34, 3.4, 30], "900 K": [0.023, 0.23, 2.3, 21]}, "second": {"300 K": [0.0041, 0.041, 0.4, 3.8], "600 K": [0.0038, 0.038, 0.38, 3.8], "900 K": [0.0034, 0.034, 0.34, 3.3]}, "third": {"300 K": [0.0019, 0.019, 0.19, 2.1], "600 K": [0.0022, 0.022, 0.22, 2.3], "900 K": [0.0021, 0.021, 0.21, 2.1]}}, "fermi_level_below_the_valence_band_top_eV": {"300 K": [-0.15, -0.09, -0.02, 0.06], "600 K": [-0.36, -0.24, -0.12, 0.01], "900 K": [-0.6, -0.42, -0.24, -0.06]}, "conductivity_mass_in_electron_masses": {"300 K": [1.4, 1.5, 1.5, 1.6], "600 K": [2.1, 2.1, 2.1, 2.3], "900 K": [3.0, 3.0, 3.0, 3.3]}, "seebeck_mass_in_electron_masses": {"300 K": [5.1, 5.1, 5.1, 5.1], "600 K": [4.7, 4.7, 4.7, 4.6], "900 K": [4.6, 4.6, 4.6, 4.5]}, "highest_power_factor_over_relaxation_time_1e10_W_per_m_K2_s": {"300 K": 31, "600 K": 45, "900 K": 50}, "doping_at_that_power_factor_per_cm3": {"300 K": 7e+20, "600 K": 1e+21, "900 K": 1e+21}, "seebeck_coefficient_at_that_power_factor_microvolt_per_K": {"300 K": 159, "600 K": 194, "900 K": 240}, "gap_of_these_bands_eV": 4.41}, "structure": {"cell": {"a": 6.405, "b": 11.094, "c": 6.397, "beta": 109.5}, "sites": [["Ba", "2a", 0, 0, 0], ["Sr", "2d", 0, 0.5, 0.5], ["Sr", "4g", 0, 0.3335, 0], ["Sr", "4h", 0, 0.1682, 0.5], ["O", "4i", 0.2595, 0, 0.7438], ["O", "8j", 0.2426, 0.3275, 0.7458]], "relaxed_in": "r²SCAN", "starting_structure": "a calculated one from the Alexandria database"}, "ground_state": {"method": "r²SCAN", "program": "dft", "energy_above_hull_meV_per_atom": 16, "magnetic_order": "none"}, "notes_on_the_results": {"notes": ["The bands are r²SCAN's, corrected by a fit to HSE06's own levels at 40 k-points. Near the edges the fit misses a point that is left out of it by about 3 meV, on average.", "The bands have a gap of 4.41 eV, against a gap of 3.42 eV in r²SCAN with spin–orbit coupling.", "Within 0.3 eV of their top, the valence bands have maxima at the zone-boundary point k = (0.5, 0.5, −0.5) (2 valleys), at the zone-boundary point k = (0, 1, 0) (one valley, 0.04 eV lower), at Γ (one valley, 0.07 eV lower), at the zone-boundary point k = (0, 1, 0) (one valley, 0.08 eV lower) and further off at other points. Here k is in the reciprocal axes of the conventional cell. Valleys with a barrier of under 15 meV between them count as one.", "The values without an axis are for grains of all orientations side by side. In so low a symmetry the axes are the conductivity's principal ones, which are found anew at each doping and temperature. It can conduct under 5% as well along the third as it does at best, so the coefficient there is of little use.", "The highest power factor is sought among the dopings of 10¹⁷ to 10²¹ per cm³ that give the coefficient the carriers' own sign, and leave the Fermi level within 0.5 eV of the gap. At 600 and 900 K it is still rising at one of those limits."], "on_the_method": {"known_error": "In our only tests with gaps over 1 eV in r²SCAN, on three oxides and TiCoSb, whose gaps reach 2.2 eV, it fell short of all 14 measured coefficients, typically by a third."}}, "run_times": {"this_property": ["r²SCAN+SOC single point with band energies, 8 runs (12 atoms, 36 k-points): from 10 s (bands at 10 k-points) to 42 s (bands at 134 k-points) on 16 vCPUs (AMD EPYC), summing to 3.3 min.", "Gaussian-process model of a hybrid's correction to the bands, 3 runs: 5 to 7 s each on 4 vCPUs, summing to 17 s.", "HSE06+SOC single point with band energies, 2 runs (12 atoms, 3×3×3 k-mesh, light settings): 86 s (bands at 12 k-points) and 1.9 min (bands at 18 k-points) on 16 vCPUs (AMD EPYC).", "BoltzTraP2, band interpolation and Boltzmann transport (12 atoms, 18 bands, 578 irreducible k-points): 8 s on 4 vCPUs (AMD EPYC).", "BoltzTraP2, band interpolation and search for valleys (12 atoms, 18 bands, 578 irreducible k-points): 4 s on 4 vCPUs (AMD EPYC).", "Together these used 1.8 vCPU-hours."]}}